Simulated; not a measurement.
{"formula": "Li2MgPdO4", "space_group": "P2/m", "property": "refractive index and optical absorption", "method": {"name": "r²SCAN by independent particles, moved to HSE06's gap, without excitons, local fields, phonons or spin–orbit coupling", "program": "dft", "known_error": "In our tests on 54 crystals with direct gaps over 1.2 eV, it missed the refractive index measured below the gap by 3% on average, while Abbe numbers were about a quarter too high, and absorption near the edge was often only half the measured."}, "notes": ["If this gap lies between the filled and the empty d levels of Pd, excitations within that shell can absorb light far below it.", "The onsets share the error of HSE06's gap. We have no test on such crystals, and in our tests on nine compounds of Pd, Pt or Ir without moments, none an oxide, fluoride or chloride, HSE06 missed the measured gap by 0.3 eV on average, either way.", "Coordinates of k are in the reciprocal axes of the conventional cell.", "The remaining notes are on the crystal's structure and ground state.", "In our tests on compounds of Rh, Ir, Pd, Pt or Au with oxygen or a halogen, the gap in r²SCAN was typically 30 to 50% narrower than HSE06's, which may itself be too wide."], "values": {"refractive_index_at_long_wavelengths": 2.28, "electronic_permittivity": 5.22, "refractive_index_at_589_nm": 2.42, "refractive_index_at_589_nm_by_polarisation": {"at 40° from a": 2.28, "along b": 2.46, "at 21° from c": 2.52}, "birefringence_at_long_wavelengths": 0.21, "birefringence_at_589_nm": 0.235, "abbe_number": null, "onset_of_direct_absorption_at_1_per_μm_eV": 2.91, "onset_above_band_gap_eV": 0.38, "onset_of_direct_absorption_at_10_per_μm_eV": 3.46, "direct_absorption_at_589_nm_per_μm": 0, "efficiency_of_an_ideal_solar_cell_0.5_μm_thick_by_direct_absorption_percent": 4.6}, "structure": {"cell": {"a": 5.088, "b": 2.982, "c": 5.101, "beta": 108.72}, "sites": [["Li", "1a", 0, 0, 0], ["Li", "1f", 0, 0.5, 0.5], ["Mg", "1e", 0.5, 0.5, 0], ["Pd", "1g", 0.5, 0, 0.5], ["O", "2m", 0.2654, 0, 0.7551], ["O", "2n", 0.2715, 0.5, 0.2705]], "relaxed_in": "r²SCAN", "starting_structure": "a calculated one from the Alexandria database"}, "ground_state": {"method": "r²SCAN", "program": "dft", "energy_above_hull_meV_per_atom": 30, "magnetic_order": "none"}, "notes_on_the_results": {"notes": ["Every transition is moved up by 1.30 eV, which makes the least direct gap 2.65 eV, as in HSE06. The band gap in HSE06 is 2.53 eV, and without phonons nothing is absorbed between the two.", "The transition across r²SCAN's least direct gap, at the zone-boundary point k = (0.5, 0, −0.5), is forbidden or nearly so: its Kane energy 2|p|²/m is under 0.01 eV. The first transition at that point whose mean Kane energy is 1 eV or more lies 2.28 eV higher.", "Some polarisation reaches 1 per μm at 2.87 eV, and at 3.03 eV all of them do, a spread of 0.16 eV. The first polarisation lies at 20° from a and the last at 43° from c, 86° apart.", "Up to 10 eV, the mean ε₂, smoothed by 0.1 eV, has peaks of 9.6 at 5.4 eV, 9.4 at 5.9 eV, 1.7 at 7.7 eV and 1.4 at 8.6 eV.", "The mean index rises by 0.1290 from 656 to 486 nm, for an Abbe number of 11.0, which doesn't count, since the crystal absorbs at or near those wavelengths.", "Sunlight (AM1.5G) offers 5.8 mA/cm² above the band gap of 2.53 eV, of which a film 500 nm thick on a mirror, with no reflection at its front, absorbs 2.3 by direct transitions. With only the radiative loss of a perfect absorber with that gap, a film's efficiency would be 4.6%."]}, "run_times": {"this_property": ["HSE06 single point with band energies (8 atoms, 250 k-points, bands at 9 k-points): 12 s on 16 vCPUs (AMD EPYC).", "r²SCAN single point with independent-particle optics (8 atoms, 240 k-points, 120-point k-mesh for the optics, 54 bands, k·p interpolation between the k-points): 42 s on 4 vCPUs (Intel Xeon).", "r²SCAN single point with independent-particle optics (8 atoms, 240 k-points, 1 k-point for the optics, 16 empty bands): 15 s on 4 vCPUs (Intel Xeon).", "Together these used 7.0 vCPU-minutes."]}}